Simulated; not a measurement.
{"formula": "Ga2Si2O7", "space_group": "P2_1/c", "property": "point defect", "of": {"defect": "Al on Si's site"}, "method": {"name": "HSE06 supercell at one k-point, with the atoms held where r²SCAN left them after a search in PBEsol, and corrected for its size", "program": "VASP 6.6.1, with our DFT code for the band gap and the permittivities, and pydefect 0.10.1 for the correction"}, "notes": ["Charges from +3 to −1 were calculated, in a supercell of 88 atoms whose images lie 9.9 Å apart. There, at one mean-value k-point, away from Γ, VASP relaxed 16 defect structures with PBEsol, and then, with r²SCAN, the best at each charge that the defect held. A relaxation stops, often at its first step in the second functional, once it is predicted to gain under 4 meV more in the first or 8 meV in the second, and that gain is counted. One that runs out of steps may have up to 50 meV left. The size correction (after Kumagai and Oba) uses a static permittivity of 6.6 to 10.4 by axis.", "This Al has no valence electron left to give once the defect's charge is −1, so at +1 the further holes are on the host's atoms. Only the nearest neighbours are listed, so longer bonds may be left out.", "The remaining notes are on the crystal's structure and ground state.", "The gap in r²SCAN is typically 20 to 30% too narrow, by our tests."], "caution": "Some of these results are doubtful; see the notes after them.", "structure": {"cell": {"a": 4.74, "b": 9.414, "c": 5.525, "beta": 102.31}, "sites": [["Ga", "4e", 0.3486, 0.1823, 0.6462], ["Si", "4e", 0.152, 0.6014, 0.3321], ["O", "2a", 0, 0, 0], ["O", "4e", 0.1029, 0.2091, 0.3102], ["O", "4e", 0.2991, 0.5085, 0.1506], ["O", "4e", 0.4044, 0.7018, 0.502]], "relaxed_in": "r²SCAN", "starting_structure": "a calculated one from the Alexandria database"}, "values": {"host_band_gap_eV": 5.83, "stable_charges": null, "transition_levels": [{"charges": "+1/0", "above_valence_band_eV": null, "below_conduction_band_eV": null}, {"charges": "0/-1", "above_valence_band_eV": 1.48, "below_conduction_band_eV": 4.35}]}, "ground_state": {"method": "r²SCAN", "program": "our DFT code", "energy_above_hull_meV_per_atom": 32, "magnetic_order": "none"}, "notes_on_the_results": {"notes": ["VASP then ran HSE06 on four of the defect's structures and on the perfect cell, with the atoms held. Those are the states that were stable in r²SCAN or might become so, and the hybrid hasn't tested any other charge. The valence-band top is the perfect cell's highest level, moved by r²SCAN's step from its k-point to the true top, and the gap of 5.8 eV is HSE06's by our DFT code.", "The study in r²SCAN has these doubts. The energy at a charge of +2 turns on whether one of its orbitals shifts with a band edge from r²SCAN to HSE06, so neither that nor its levels are settled. The closed shell at a charge of +1 came out unstable beside a stable open one, from whose structure it wasn't started. So a lower form or spin of it may have been missed, and its energy and levels aren't settled. Whether a charge more positive than +1 is stable isn't known, since that turns on an energy that this method can't give. The hybrid ran only on its structures, so a level beside a charge of +1 isn't settled here either.", "As the Fermi level rises through the gap, the defect's charge seems to go from +1 to 0, then −1. (+1/0) isn't settled, and came out 0.20 eV above the valence-band top and 5.63 eV below the conduction-band bottom. (0/−1) lies 1.48 eV above the valence-band top and 4.35 eV below the conduction-band bottom.", "Counting from the valence-band top, the study from r²SCAN's energies, in the same gap, has (+2/0) at 0.26 eV; (0/−1) at 1.62 eV. Not all of that study's levels are settled.", "At a charge of −1, it has 4 O at 1.70 to 1.76 Å, where Si had 4 O at 1.60 to 1.65 Å. At a charge of 0, with one unpaired electron and 71% of the atoms' spin on one O, it has 4 O at 1.68 to 1.79 Å, where Si had 4 O at 1.60 to 1.65 Å. At a charge of +1, it has 4 O at 1.67 to 1.83 Å, where Si had 4 O at 1.60 to 1.65 Å, and lies 0.4 Å off the site, and one O atom has moved 1.0 Å off its site, and two O have formed a bond of 1.54 Å.", "At a charge of +1, HSE06 leaves a force of 1.0 eV/Å, net of any in the perfect cell, on an atom, so that state might gain up to some tenths of an eV by relaxing.", "HSE06 often makes so wide a gap too narrow, by a few tenths of an eV or, in the widest, by over 2 eV, so levels may lie further from one edge or both than is given, and one just inside the true gap may be missed.", "The remaining notes are on the crystal's structure and ground state.", "Learned potentials relaxed some other structures of this formula and put them higher, and DFT didn't calculate them, so one may still be lower."], "on_the_method": {"known_error": "Only two deep acceptors' levels were checked, which were 0.06 and 0.13 eV deeper than measured."}}, "run_times": {"this_property": ["Our DFT code, r²SCAN single point (22 atoms, 40 k-points): 8 s on 4 vCPUs (Intel Xeon 6975P-C).", "Our DFT code, HSE06 single point with band energies (22 atoms, 24 k-points, bands at 3 k-points): 76 s on 16 vCPUs (AMD EPYC).", "Our DFT code, r²SCAN single point with band energies (22 atoms, 90 k-points, bands at 4 k-points): 5 s on 16 vCPUs (AMD EPYC).", "Our DFT code, r²SCAN DFPT Γ-point phonons, permittivity and Born charges with their ground state (22 atoms, 40 k-points, further k-points of its own for the field's response): 28 s on 16 vCPUs (AMD EPYC).", "pydefect, finite-size charge corrections, 20 runs: 2 to 3 s each on 4 vCPUs, summing to 50 s.", "Its runs, timed or not, include those on the perfect crystal, and the semilocal search for the defect's structures."]}}